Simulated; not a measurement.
{"molecule": "ReBr", "what": "How rhenium monobromide ionises, takes up an electron and breaks into ions, in the gas", "formula": "BrRe", "about": "Each species is calculated as one molecule in vacuum, in its lowest form found. Molecules are chosen to fill series, and some have never been made.", "series": ["The ions of MBr, in the gas", "The ions of ReX, in the gas", "The ions of ReOₙBr, in the gas", "The ions of ReBrₙ, in the gas", "Ions by the loss of Br from MBr, in the gas", "Ions by the loss of X from ReX, in the gas", "Ions by the loss of Br from ReOₙBr, in the gas", "Ions by the loss of Br from ReBrₙ, in the gas"], "method": {"program": "PySCF 2.15.1, with density fitting. Our own code converges most of its orbitals, by direct minimisation, moves the atoms, and does some of its sums in a faster order.", "structures": "Relaxed in ωB97X-D3(BJ) and def2-TZVP (def2-SVP on C and H past 12 atoms), with core potentials beyond Kr, and with diffuse s and p functions for an anion. Differences of its forces gave the harmonic vibrations. Hirshfeld's charges and spins rest on spherical, spin-restricted Hartree–Fock atoms in their ground configurations, with fractional fillings.", "search": "A neutral's shapes, conformers and spins were searched with the learned potential OrbMol-v2, and then with DFT. Each ion was relaxed in its likely spins, first in def2-SVP, from the neutral's structure, from forms that the potential proposed and, with up to 8 atoms, from stretched and bent ones. It's the lowest form that any start reached, even if its bonds changed. Other isomers weren't searched for, and may lie lower.", "energies": "Differences of single points on those structures, with all electrons and scalar relativity (X2C), in x2c-TZVPPall with diffuse s, p and d functions (on H, x2c-TZVPall with a diffuse s). Each electronic state is the lowest found in ωB97X-D3(BJ), and the other methods start from it. Open shells are unrestricted, and so is a singlet where that was found to lower it. The main method is ωB97M-V, whose VV10 term is added after convergence, and B2GP-PLYP is a double hybrid. Each species has the spin that is lowest in ωB97M-V, unless all three other functionals put another lower. PBE0, and r²SCAN more so, tend to spread a hole or an extra electron too widely, which makes such ions too stable. An anion counts only if it holds its electron, in ωB97M-V and at its own structure, since the energy of one that doesn't depends on the basis.", "CCSD(T)": "On BHandHLYP's determinant of the same state, in x2c-QZVPPall with diffuse s to f functions (on H, x2c-TZVPPall with diffuse s and p). The empty orbitals are cut to the natural ones with fillings over about 10⁻⁴, and MP2 adds the rest. The valence is correlated, with the outer core of groups 1 to 12 and the filled d shell of groups 13 and 14. It isn't extrapolated to a complete basis.", "shared_terms": "Every method's value includes the same spin–orbit shift, from two-component X2C with Boettger's screening, in a split-valence basis, with 30% exact and 70% non-collinear Slater exchange, whose spin part is scaled where a transition metal's spin would otherwise change. In tests that scaling itself lowered a state by up to 0.14 eV (2% of an ionisation energy), and which states had it isn't recorded. The shift can also miss much of a degenerate level's lowering, which matters most in small radicals of heavy metals. Adiabatic values and thresholds are for 0 K, with the same unscaled zero-point energies. Vertical ones have none. An affinity is positive where the anion lies below the neutral.", "neutrals_whose_search_was_refined_in_PBE0-D3(BJ)_in_dft": ["ReBr"]}, "checks_against_measurements": ["On 24 measured vertical ionisation energies of transition metals' compounds (d⁰ and d¹⁰ halides and oxides, metallocenes and two carbonyls), ωB97M-V is off by a mean of 0.22 eV (2.3%), which passes the limit of 5% that was set beforehand, as do its trends. It had no case like this one, so this counts as unchecked.", "On 23 measured adiabatic ionisation energies of transition metals' compounds (small oxides, carbonyls, Cp compounds and three monofluorides), ωB97M-V is off by a mean of 0.22 eV (2.9%), which passes the limit of 5% that was set beforehand, as do its trends. It had no case like this one, so this counts as unchecked.", "On 36 measured adiabatic electron affinities of transition metals' compounds (mostly oxides and carbonyls, with only two halides), ωB97M-V is off by a mean of 0.20 eV (9.8%), which passes the limit of 12% that was set beforehand, as do its trends. It had no case like this one, so this counts as unchecked.", "On 14 measured vertical detachment energies (two thirds of them of metal halides' closed-shell anions), ωB97M-V is off by a mean of 0.13 eV (2.7%), but that is too few to judge. It gave no value for 1 more. Its mean signed error is -2.0%, and its largest is 0.22 eV. Its differences between related molecules are 17% off, and 5 of the 5 that are clearly not zero have the right sign. The other methods' mean errors are PBE0-D3(BJ) 11.1% on 14, r²SCAN-D4 15.0% on 14, B2GP-PLYP-D3(BJ) 5.4% on 14, CCSD(T) 1.2% on 14.", "On 16 measured thresholds of dissociative ionisation (of halomethanes, three hydrides and three carbonyls), ωB97M-V is off by a mean of 0.25 eV (2.1%), which passes the limit of 3% that was set beforehand, as do its trends. It had no case like this one, so this counts as unchecked.", "Vertical affinities and the other thresholds have no check of their own."], "check_of_the_search": "120 of these molecules, of up to 25 atoms, were drawn at random and calculated again from other starts, with twice the search. Of 63 main-group ones, 59 kept their ionisation energies and adiabatic affinity within 0.05 eV (about 0.5% of an ionisation energy), and in 1 a value changed by over 0.2 eV or only one search found the ion. Of 57 with a transition metal, 54 kept their ionisation energies and adiabatic affinity within 0.05 eV (about 0.5% of an ionisation energy), and in none a value changed by over 0.2 eV or only one search found the ion.", "check_in_a_second_code": "Psi4 1.11 repeated ωB97M-V's single points for 56 small molecules drawn at random, from its own first guess and with no search for the electronic state. Of 99 adiabatic ionisation energies and affinities, 88 agree within 0.02 eV (about 0.2% of an ionisation energy, or 1% of an affinity), and 9 differ by over 0.1 eV. In 8 of those Psi4's total energies are the higher, as they would be if it stopped in a higher state. The median difference is 0.3 meV. ", "doubts": ["Some of these results are doubtful; see the notes after them."], "ionisation": {"vertical_ionisation_energy": {"eV": {"ωB97M-V": 7.89, "PBE0-D3(BJ)": 7.86, "r²SCAN-D4": 7.91, "B2GP-PLYP-D3(BJ)": 7.81, "CCSD(T)": 7.92}, "agreement": "They agree on its sign, and span 0.11 eV (1% of ωB97M-V's).", "of_which_eV": {"spin–orbit": 0.0}}, "adiabatic_ionisation_energy": {"eV": {"ωB97M-V": 7.62, "PBE0-D3(BJ)": 7.58, "r²SCAN-D4": 7.61, "B2GP-PLYP-D3(BJ)": 7.54, "CCSD(T)": 7.71}, "agreement": "They agree on its sign, and span 0.17 eV (2% of ωB97M-V's).", "of_which_eV": {"zero-point": 0.01, "spin–orbit": -0.02}}, "the_ion's_relaxation_from_the_neutral's_structure_in_ωB97M-V_eV": -0.26, "the_orbital_that_is_emptied_in_ωB97M-V": {"percent_on": {"Re 6s": 39, "Br 4p": 30, "Re 5d": 17, "beyond the free atoms' filled and partly filled shells": 12}, "rms_radius_Å": 2.1, "without_that_electron_it_is_a": "sextet"}}, "attachment": {"vertical_electron_affinity": {"eV": {"ωB97M-V": 2.0, "PBE0-D3(BJ)": 1.66, "r²SCAN-D4": 1.58, "B2GP-PLYP-D3(BJ)": 1.9, "CCSD(T)": 1.86}, "agreement": "They agree on its sign, and span 0.42 eV (21% of ωB97M-V's).", "of_which_eV": {"spin–orbit": 0.01}}, "adiabatic_electron_affinity": {"eV": {"ωB97M-V": 2.05, "PBE0-D3(BJ)": 1.69, "r²SCAN-D4": 1.61, "B2GP-PLYP-D3(BJ)": 1.94, "CCSD(T)": 1.92}, "agreement": "They agree on its sign, and span 0.44 eV (21% of ωB97M-V's).", "of_which_eV": {"zero-point": 0.0, "spin–orbit": 0.0}}, "anion's_vertical_detachment_energy": {"eV": {"ωB97M-V": 2.11, "PBE0-D3(BJ)": 1.75, "r²SCAN-D4": 1.67, "B2GP-PLYP-D3(BJ)": 1.99, "CCSD(T)": 1.96}, "agreement": "They agree on its sign, and span 0.44 eV (21% of ωB97M-V's).", "of_which_eV": {"spin–orbit": 0.02}}, "the_ion's_relaxation_from_the_neutral's_structure_in_ωB97M-V_eV": -0.05, "the_extra_electron's_orbital_in_the_relaxed_anion_in_ωB97M-V": {"percent_on": {"Re 6s": 77, "Re 5d": 15, "beyond the free atoms' filled and partly filled shells": 4}, "rms_radius_Å": 2.1, "without_that_electron_it_is_a": "septet"}}, "breaking": {"a_threshold_is": "The least energy that an electron has to bring, for two parts at rest in their lowest forms. An ion can appear later than that, since no barrier or rate of breaking is calculated, and attachment happens only at the molecule's resonances, which aren't calculated either. A negative threshold means that the step gives out energy. To break a bond into neutrals or an ion pair, an electron usually has to excite the molecule first, which can take several eV more than the energy given. Only the breaks that are listed were calculated, and another, such as one within a ligand or the loss of H2 or HX, may need less.", "breaks": [{"parts": [{"species": "Re", "name": "rhenium atom", "spins": {"Re": "sextet", "Re⁺": "septet"}, "in_ωB97M-V_eV": {"adiabatic ionisation energy": 7.96}, "notes": ["No form of Re⁻ was found that holds its electron and lies less than 1 eV above Re, in ωB97X-D3(BJ) and without zero-point energy."]}, {"species": "Br", "name": "bromine atom", "spins": {"Br": "doublet", "Br⁺": "triplet", "Br⁻": "singlet"}, "in_ωB97M-V_eV": {"adiabatic ionisation energy": 11.71, "adiabatic electron affinity": 3.23}}], "thresholds": [{"bond dissociation energy at 0 K": "ReBr → Re + Br", "eV": {"ωB97M-V": 2.32, "PBE0-D3(BJ)": 2.89, "r²SCAN-D4": 3.16, "B2GP-PLYP-D3(BJ)": 2.51, "CCSD(T)": 2.51}, "agreement": "They agree on its sign, and span 0.84 eV (36% of ωB97M-V's).", "of_which_eV": {"zero-point": -0.01, "spin–orbit": -0.12}}, {"dissociative ionisation": "e⁻ + ReBr → Re⁺ + Br + 2 e⁻", "eV": {"ωB97M-V": 10.28, "PBE0-D3(BJ)": 10.39, "r²SCAN-D4": 10.52, "B2GP-PLYP-D3(BJ)": 10.35, "CCSD(T)": 10.22}, "agreement": "They agree on its sign, and span 0.30 eV (3% of ωB97M-V's).", "of_which_eV": {"zero-point": -0.01, "spin–orbit": -0.09}, "dissociation_energy_of_ReBr⁺_into_these_in_ωB97M-V_eV": 2.66}, {"dissociative ionisation": "e⁻ + ReBr → Re + Br⁺ + 2 e⁻", "eV": {"ωB97M-V": 14.03, "PBE0-D3(BJ)": 14.64, "r²SCAN-D4": 14.97, "B2GP-PLYP-D3(BJ)": 14.19, "CCSD(T)": 14.18}, "agreement": "They agree on its sign, and span 0.94 eV (7% of ωB97M-V's).", "of_which_eV": {"zero-point": -0.01, "spin–orbit": -0.17}, "dissociation_energy_of_ReBr⁺_into_these_in_ωB97M-V_eV": 6.4}, {"dissociative attachment": "e⁻ + ReBr → Re + Br⁻", "eV": {"ωB97M-V": -0.91, "PBE0-D3(BJ)": -0.37, "r²SCAN-D4": -0.17, "B2GP-PLYP-D3(BJ)": -0.72, "CCSD(T)": -0.75}, "agreement": "They agree on its sign, and span 0.74 eV (81% of ωB97M-V's).", "of_which_eV": {"zero-point": -0.01, "spin–orbit": 0.03}, "dissociation_energy_of_ReBr⁻_into_these_in_ωB97M-V_eV": 1.14}, {"ion pair": "e⁻ + ReBr → Re⁺ + Br⁻ + e⁻", "eV": {"ωB97M-V": 7.05, "PBE0-D3(BJ)": 7.13, "r²SCAN-D4": 7.19, "B2GP-PLYP-D3(BJ)": 7.12, "CCSD(T)": 6.96}, "agreement": "They agree on its sign, and span 0.23 eV (3% of ωB97M-V's).", "of_which_eV": {"zero-point": -0.01, "spin–orbit": 0.06}}]}], "notes": ["In ωB97M-V the lowest dissociative ionisation here is e⁻ + ReBr → Re⁺ + Br + 2 e⁻, at 10.28 eV. It's the lowest in the other methods too."]}, "structures": [{"species": "ReBr", "spin": "septet", "⟨S²⟩_in_ωB97M-V": 12.0, "spins_relaxed": ["quintet", "septet"], "electronic_energies_of_other_low_spins_over_this_one_eV": {"quintet": {"ωB97M-V": -0.07, "PBE0-D3(BJ)": 0.29, "r²SCAN-D4": 0.41, "B2GP-PLYP-D3(BJ)": 0.05}}, "in_ωB97X-D3(BJ)": {"parts": [{"part": "Re", "count": 1, "Hirshfeld_charge_e": 0.28, "Hirshfeld_spin": 5.69}, {"part": "Br", "count": 1, "distances_Å": {"Re–Br": 2.489}, "Hirshfeld_charge_e": -0.28, "Hirshfeld_spin": 0.31}], "zero_point_energy_eV": 0.014, "harmonic_wavenumbers_cm⁻¹": "230", "atoms_Å": "Re 0.000 0.000 0.000; Br -1.569 -1.919 -0.225"}}, {"species": "ReBr⁺", "spin": "sextet", "⟨S²⟩_in_ωB97M-V": 8.77, "spins_relaxed": ["doublet", "quartet", "sextet", "octet"], "starts_relaxed": {"by DFT": 7}, "in_ωB97X-D3(BJ)": {"parts": [{"part": "Re", "count": 1, "Hirshfeld_charge_e": 0.89, "Hirshfeld_spin": 4.71}, {"part": "Br", "count": 1, "distances_Å": {"Re–Br": 2.304}, "Hirshfeld_charge_e": 0.11, "Hirshfeld_spin": 0.29}], "zero_point_energy_eV": 0.02, "harmonic_wavenumbers_cm⁻¹": "320", "atoms_Å": "Re 0.000 0.000 0.000; Br -1.502 -1.741 -0.143"}}, {"species": "ReBr⁻", "spin": "sextet", "⟨S²⟩_in_ωB97M-V": 8.78, "spins_relaxed": ["doublet", "quartet", "sextet", "octet"], "starts_relaxed": {"by DFT": 7}, "in_ωB97X-D3(BJ)": {"parts": [{"part": "Re", "count": 1, "Hirshfeld_charge_e": -0.51, "Hirshfeld_spin": 4.82}, {"part": "Br", "count": 1, "distances_Å": {"Re–Br": 2.597}, "Hirshfeld_charge_e": -0.49, "Hirshfeld_spin": 0.18}], "zero_point_energy_eV": 0.01, "harmonic_wavenumbers_cm⁻¹": "155", "atoms_Å": "Re 0.000 0.000 0.000; Br -1.693 -1.963 -0.162"}}], "notes_on_the_results": {"doubts": ["The spin–orbit shift, which is only rough for a transition metal's ions, is 0.17 eV for e⁻ + ReBr → Re + Br⁺ + 2 e⁻ (and over 0.1 eV for 1 more threshold).", "The methods disagree on the spin of ReBr: the quintet is lower in ωB97M-V, by up to 0.07 eV. The relaxed ReBr is taken as the septet in every method."]}, "run_times": ["ωB97X-D3(BJ) relaxations of a neutral species, with its vibrations, and its single points in four functionals and with spin–orbit coupling, and its ions at that structure, its Hartree–Fock orbitals and its dipole in small fields, in PySCF, 3 runs (1 to 2 atoms): 18 to 269 s each on 4 vCPUs (AMD EPYC).", "CCSD(T) in a quadruple-zeta basis, in PySCF, 3 runs (2 atoms): 111 to 319 s each on 8 vCPUs (AMD EPYC).", "ωB97X-D3(BJ) relaxations of a cation, with its vibrations, and its single points in four functionals and with spin–orbit coupling, in PySCF, 3 runs (1 to 2 atoms): 17 to 185 s each on 4 vCPUs (AMD EPYC).", "ωB97X-D3(BJ) relaxations of an anion, with its vibrations, and its single points in four functionals and with spin–orbit coupling, in PySCF, 2 runs (1 to 2 atoms): 22 to 341 s each on 4 vCPUs (AMD EPYC).", "CCSD(T) in a quadruple-zeta basis, in PySCF, 5 runs (1 atoms): 13 to 49 s each on 4 vCPUs (AMD EPYC).", "ωB97X-D3(BJ) relaxations of an anion, in PySCF (1 atoms): 19 s on 4 vCPUs (AMD EPYC)."]}